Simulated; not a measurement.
{"formula": "C14H14CuN4O8", "space_group": "P-1", "property": "magnetic ground state among collinear orders", "method": {"name": "r²SCAN+rVV10", "program": "dft", "known_error": "On insulators without a U in our tests, it told rightly whether a magnet has a net moment or is an antiferromagnet in 124 of 135, missed measured ordered moments by 0.4 μB on average, and gave an order to 9 of 22 that really have none. Its competing phases and elements may have used one too. Put on one zero, their energies agreed within 0.13 meV per atom in nine of ten, but about one magnetic run in fifty ended in another state."}, "notes": ["The moments are spins alone, and a site's is that within a sphere whose radius is about 0.4 of its atom's shortest bond.", "A label such as O3 counts that element's sites, in the structure's order.", "r²SCAN binds monovalent Cu in oxides too weakly against divalent Cu and the metal, by about 0.1 eV for each Cu atom in our test against measurement. So it makes Cu₂O unstable against CuO and Cu, though the real one is stable.", "Without a U, the gap in r²SCAN+rVV10 of a compound with moments on an open d shell can be several times too narrow."], "caution": "Some of these results are doubtful; see the notes after them.", "values": {"magnetic_order": "ferromagnetic", "kind_of_order_is_decided_in_this_method": false, "net_moment_μB_per_formula_unit": 1.0, "magnetisation_T": 0.032, "site_moments_μB": {"Cu": 0.66, "O3": 0.06, "O4": 0.06}, "list_of_orders": [{"order": "spins opposed in all of the Cu–Cu pairs at 7.12 Å, all at 7.54 Å and none at 8.44 Å", "energy_meV_per_magnetic_atom": -0.1}, {"order": "spins opposed in none of the Cu–Cu pairs at 7.12 Å, all at 7.54 Å and none at 8.44 Å", "energy_meV_per_magnetic_atom": -0.1}, {"order": "spins opposed in all of the Cu–Cu pairs at 7.12 Å, all at 7.54 Å and all at 8.44 Å", "energy_meV_per_magnetic_atom": -0.1}, {"order": "spins opposed in none of the Cu–Cu pairs at 7.12 Å, all at 7.54 Å and all at 8.44 Å", "energy_meV_per_magnetic_atom": -0.1}, {"order": "parallel spins", "energy_meV_per_magnetic_atom": 0}]}, "structure": {"cell": {"a": 7.119, "b": 7.544, "c": 8.437, "alpha": 111.13, "beta": 95.04, "gamma": 116.99}, "sites": [["Cu", "1a", 0, 0, 0], ["C", "2i", 0.1849, 0.8197, 0.7666], ["C", "2i", 0.2164, 0.4227, 0.0155], ["C", "2i", 0.3048, 0.7124, 0.4204], ["C", "2i", 0.3371, 0.7294, 0.7257], ["C", "2i", 0.3635, 0.6757, 0.1307], ["C", "2i", 0.3641, 0.2278, 0.5948], ["C", "2i", 0.379, 0.2211, 0.4337], ["O", "2i", 0.0568, 0.8036, 0.6467], ["O", "2i", 0.0992, 0.3519, 0.8645], ["O", "2i", 0.2035, 0.9032, 0.9333], ["O", "2i", 0.2333, 0.3069, 0.089], ["N", "2i", 0.4143, 0.7421, 0.5734], ["N", "2i", 0.4381, 0.7326, 0.3175], ["H", "2i", 0.1402, 0.6817, 0.3858], ["H", "2i", 0.2316, 0.2056, 0.6537], ["H", "2i", 0.2697, 0.752, 0.1141], ["H", "2i", 0.2466, 0.5554, 0.7018], ["H", "2i", 0.2617, 0.1972, 0.3269], ["H", "2i", 0.4834, 0.8209, 0.8402], ["H", "2i", 0.5082, 0.74, 0.0854]], "relaxed_in": "r²SCAN+rVV10", "starting_structure": "a measured one from the Crystallography Open Database"}, "ground_state": {"method": "r²SCAN+rVV10", "program": "dft", "energy_above_hull_meV_per_atom": 216}, "notes_on_the_results": {"notes": ["By their coarse meshes of k-points, the list's energies can be several meV off.", "The magnetic order is undecided, since the lowest states are too close to rank with confidence. One of them has opposed spins and no net moment, and the values are for another. The spins lie 7.1 Å or more apart and hardly couple, so they would be paramagnetic at all but the lowest temperatures.", "No state is clearly lower than this one, of those found from nine collinear starts. The list's distances and energies, per Cu, are from rougher runs with fewer k-points, on the structure relaxed from parallel spins. With the full k-points, and relaxed only where that promised a gain, the best other state lies 0.1 meV per Cu lower. That is so slight that parallel spins are shown by convention. The gap depends on the order: in r²SCAN+rVV10 and on the same k-points, another state, with opposed spins and no net moment, has a gap that is 0.07 eV wider. The list leaves out further states, from 0.0 up."]}}